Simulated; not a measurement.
{"what": "The passage of one Ru atom through monolayer 1H-WSe₂ with no defect, at 2% biaxial tension.", "series": ["Metals through monolayer 1H-WSe₂ with no defect, at 2% biaxial tension (the metal changes)", "Ru through monolayer 1H-WSe₂ with no defect, under biaxial tension (the strain changes)"], "method": "Plane-wave PAW DFT in our DFT code, with a smooth cutoff about 450 eV, Gaussian smearing of 0.01 eV, a dipole correction and a search for lower electronic states at each minimum and top. Structures, and every value that names no other method, are from r²SCAN+rVV10 on Γ alone, at its own lattice constant. The values of HSE06+rVV10, rev-vdW-DF2, RPBE are single points at those structures, and not their own minima or saddles. HSE06's rVV10 has our DFT code's own fitted damping. RPBE has no dispersion. Each value under energies includes the change that r²SCAN+rVV10 gave on a Γ-centred 3×3 k-mesh. The periodic cell is neutral, with one guest, and the sheet free-standing, with no substrate, metal film or field. Energies are static, with no zero-point or thermal terms, and with collinear spin and no spin–orbit coupling.", "search": "The learned potential PET-MAD-S 1.6 proposed the structures: it dropped the atom on up to ten spots of each face (or of one, where they're alike) and put it at 16 random places in the sheet, all within 2.5 Å of the cell's middle, and relaxed 11 ways through, of which 1 had its minima relaxed in DFT. The minima and tops given here were then relaxed in r²SCAN+rVV10, with every atom free and the cell fixed, the tops by a climbing elastic band. The atom was also dropped on any of the usual sites that those lacked in r²SCAN+rVV10 itself. The path is the lowest over all those hops, which may be joined through copies by symmetry. Hops that looked far lower than the highest weren't climbed. No path was tried on which the atom stays behind in place of one of the sheet's, so a lower route may exist.", "lab_check": "The barriers are unchecked, as we found no measured one for a metal's passage through a known opening. Against related measurements, mostly on supported sheets or bulk crystals, r²SCAN+rVV10 missed two of our marks. Taking a top under the free atom's energy plus 0.3 eV as passable, it gave 4 of 5 reported outcomes (3 of them inferred with DFT's help), but not the only one that was blocked, Au at bilayer silica. For K on graphene it gave a binding 46% (0.46 eV) stronger, and a height just over 7% lower, than those on graphite, against marks of 25% and 7%. It met our marks on 6 bond lengths in graphene's holes (1.2% off on average; 4 are EXAFS fits of N-doped carbon powders) and on adatoms' sites and magnetism (5 of 6 right, but not Co's site).", "known_errors": "The search can miss a lower path or minimum. A second one, with other random starts and twice the effort, moved 5 of 58 random cases' barriers by over 0.1 eV: one down by 0.4 eV (53%), and four up by 8 to 14%. Another learned potential led DFT to a barrier over 0.1 eV lower in 2 of 27 (by 4 to 5%), and to such a deeper minimum in 1 of 28 (by 7% of its binding). Cells about twice as large moved 10 barriers by 0.05 eV on average (1.5% of their mean, but 45% of the smallest), and their binding energies by up to 7%, though the cases that depend most on the k-mesh weren't among them. In 4 cases VASP, on the same structures, differed by up to 0.02 eV in the barrier (at most 8%) and up to 0.13 eV in the binding energy (29% of that one).", "definitions": "A minimum counts if the guest has pulled none of the sheet's atoms from its place, or else only where no other was found. A landing is the lowest such one that an atom dropped from that side relaxed into, which can lie within the sheet, or at which the proposed paths stopped at over 2.2 Å from the middle on that side, if the way from there has the same top. A barrier is the path's top over that landing, so it leaves out the energy to get away again afterwards. The binding energy is the free atom's and the empty sheet's, less that of the deepest minimum that counts, which needn't lie on the path. A height is over the sheet's middle plane, as that lies about the atom. The solid metal is hcp Ru.", "empty_sheet": {"cell": "W27Se54", "unstrained_lattice_constant_A": 3.299, "faces_are_alike": true, "widest_straight_channel_radius_to_the_nuclei_A": 1.94, "cell_moment_muB": {"r²SCAN+rVV10": 0.0, "HSE06+rVV10": 0.0, "rev-vdW-DF2": 0.0, "RPBE": 0.0}, "highest_filled_and_lowest_empty_level_from_the_upper_vacuum_eV": {"r²SCAN+rVV10": [-5.44, -3.98], "HSE06+rVV10": [-5.65, -3.86]}}, "free_atom_moment_muB": {"r²SCAN+rVV10": 4.0, "HSE06+rVV10": 4.0, "rev-vdW-DF2": 4.0, "RPBE": 4.0}, "outcome": "A trap lies on the path, out of which the atom has to climb about 0.9 eV in r²SCAN+rVV10, more than the barrier from above.", "energies": {"barrier_from_above_eV": {"r²SCAN+rVV10": 0.66, "HSE06+rVV10": 0.64, "rev-vdW-DF2": 0.52, "RPBE": 0.96}, "binding_energy_eV": {"r²SCAN+rVV10": 2.48, "HSE06+rVV10": 2.04, "rev-vdW-DF2": 3.03, "RPBE": 1.79}, "top_over_the_free_atom_eV": {"r²SCAN+rVV10": -1.65, "HSE06+rVV10": -1.44, "rev-vdW-DF2": -2.1, "RPBE": -0.76}, "top_over_the_deepest_minimum_eV": {"r²SCAN+rVV10": 0.83, "HSE06+rVV10": 0.59, "rev-vdW-DF2": 0.93, "RPBE": 1.03}, "deepest_minimum_over_the_solid_metal_eV": {"r²SCAN+rVV10": 4.19}, "top_over_the_solid_metal_eV": {"r²SCAN+rVV10": 5.02}}, "agreement": {"barrier_from_above": "The 4 functionals span 0.44 eV (67% of r²SCAN+rVV10's value), and agree on the sign.", "binding_energy": "The 4 functionals span 1.24 eV (50% of r²SCAN+rVV10's value), and agree on the sign.", "top_over_the_free_atom": "The 4 functionals span 1.34 eV (81% of r²SCAN+rVV10's value), and agree on the sign."}, "landing_from_above": {"height_A": 2.73, "nearest_neighbours_A": {"Se": [2.38, 2.38, 2.38], "W": [2.71]}, "guest_hirshfeld_moment_muB": 1.49, "guest_bader_charge_e": 0.2, "largest_move_of_a_sheet_atom_A": 0.21, "cell_moment_muB": {"r²SCAN+rVV10": 2.0, "HSE06+rVV10": 2.0, "rev-vdW-DF2": 2.0, "RPBE": 2.0}, "highest_filled_and_lowest_empty_level_from_the_upper_vacuum_eV": {"r²SCAN+rVV10": [-4.84, -3.95], "HSE06+rVV10": [-5.05, -3.69]}}, "deepest_minimum": {"height_A": 1.29, "nearest_neighbours_A": {"W": [2.19, 2.84, 2.84], "Se": [2.36, 2.36, 2.77]}, "guest_hirshfeld_moment_muB": 0.0, "guest_bader_charge_e": -0.06, "sheet_bonds_opened": ["Se–W from 2.54 to 3.48 Å", "Se–W from 2.54 to 3.48 Å"], "largest_move_of_a_sheet_atom_A": 0.73, "cell_moment_muB": {"r²SCAN+rVV10": 0.0, "HSE06+rVV10": 0.0, "rev-vdW-DF2": 0.0, "RPBE": 0.0}, "highest_filled_and_lowest_empty_level_from_the_upper_vacuum_eV": {"r²SCAN+rVV10": [-5.22, -4.52], "HSE06+rVV10": [-5.48, -4.39]}}, "top_of_the_path": {"height_A": -0.0, "nearest_neighbours_A": {"W": [2.42, 2.42, 2.43], "Se": [2.54, 2.54, 2.54, 2.54, 2.58, 2.58]}, "guest_hirshfeld_moment_muB": 0.73, "guest_bader_charge_e": 0.02, "largest_move_of_a_sheet_atom_A": 0.49, "cell_moment_muB": {"r²SCAN+rVV10": 2.0, "HSE06+rVV10": 2.0, "rev-vdW-DF2": 2.0, "RPBE": 2.0}, "highest_filled_and_lowest_empty_level_from_the_upper_vacuum_eV": {"r²SCAN+rVV10": [-4.45, -4.13], "HSE06+rVV10": [-4.64, -3.92]}, "energy_of_bending_the_sheet_alone_eV": 3.86}, "path": {"about": "From above to below, in r²SCAN+rVV10, without the finer mesh. Energies count from the landing from above, and the images' include the smearing's entropy.", "steps": [{"minimum_eV": 0.0, "height_A": 2.73, "nearest_neighbours_A": {"Se": [2.38, 2.38, 2.38], "W": [2.71]}}, {"hop": "climbed", "top_eV": 0.66, "images_height_A": [2.73, 2.52, 2.17, 1.64, 1.29], "images_eV": [0.0, 0.25, 0.66, 0.27, -0.26], "images_cell_moment_muB": [2.0, 2.0, 2.0, 0.0, 0.0]}, {"minimum_eV": -0.26, "height_A": 1.29, "nearest_neighbours_A": {"W": [2.19, 2.84, 2.84], "Se": [2.36, 2.36, 2.77]}}, {"hop": "climbed", "top_eV": "at one of its ends", "images_height_A": [1.29, 0.92, 0.45, 0.46, 0.4], "images_eV": [-0.26, 0.24, 0.28, 0.4, 0.53], "images_cell_moment_muB": [0.0, 0.0, 0.0, 2.0, 2.0]}, {"minimum_eV": 0.53, "height_A": 0.4, "nearest_neighbours_A": {"W": [2.39, 2.4, 2.43], "Se": [2.47, 2.51, 2.51, 2.69, 2.69]}}, {"hop": "climbed", "top_eV": 0.68, "images_height_A": [0.4, 0.45, -0.0, -0.44, -1.29], "images_eV": [0.53, 0.3, 0.68, 0.27, -0.26], "images_cell_moment_muB": [2.0, 0.0, 2.0, 0.0, 0.0], "its_dips_relaxed": [{"minimum_eV": 0.27, "height_A": 0.44, "nearest_neighbours_A": {"W": [2.24, 2.48, 2.48], "Se": [2.47, 2.47, 2.6, 2.7]}}]}, {"minimum_eV": -0.26, "height_A": -1.29, "nearest_neighbours_A": {"W": [2.19, 2.84, 2.84], "Se": [2.36, 2.36, 2.77]}}, {"hop": "a copy of another by symmetry", "top_eV": 0.66, "images_height_A": [-1.29, -1.64, -2.17, -2.52, -2.73], "images_eV": [-0.26, 0.27, 0.66, 0.25, 0.0], "images_cell_moment_muB": [0.0, 0.0, 2.0, 2.0, 2.0]}, {"minimum_eV": 0.0, "height_A": -2.73, "nearest_neighbours_A": {"Se": [2.38, 2.38, 2.38], "W": [2.71]}}]}, "structures": {"about": "Cartesian positions in Å, from r²SCAN+rVV10, of the guest and of 24 of the sheet's atoms about its way.", "cell": [[15.143, 8.743, 0.0], [-15.143, 8.743, 0.0], [0.0, 0.0, 17.0]], "empty": ["W 3.37 1.94 0.00", "W 0.00 1.94 0.00", "Se 1.68 0.97 1.64", "Se 1.68 0.97 -1.64", "Se 0.00 3.89 1.64", "Se 0.00 3.89 -1.64", "W -3.36 -3.89 0.00", "Se -1.68 -4.86 1.64", "Se -1.68 -4.86 -1.64", "W 0.00 -3.89 0.00", "Se 1.68 -4.86 1.64", "Se 1.68 -4.86 -1.64", "W -1.68 -0.97 0.00", "Se 0.00 -1.94 1.64", "Se 0.00 -1.94 -1.64", "W 3.36 -3.89 0.00", "W 1.68 -0.97 0.00", "Se 3.37 -1.94 1.64", "Se 3.37 -1.94 -1.64", "Se -3.37 -1.94 1.64", "Se -3.37 -1.94 -1.64", "W -3.37 1.94 0.00", "Se -1.68 0.97 1.64", "Se -1.68 0.97 -1.64"], "landing_from_above": ["Ru 1.68 -0.97 2.85", "W 3.40 1.95 0.02", "W -0.04 1.95 0.02", "Se 1.68 1.15 1.75", "Se 1.68 0.93 -1.55", "Se -0.02 3.92 1.64", "Se 0.00 3.87 -1.65", "W -3.36 -3.89 -0.01", "Se -1.70 -4.89 1.64", "Se -1.67 -4.85 -1.65", "W 0.01 -3.92 0.02", "Se 1.68 -4.88 1.67", "Se 1.68 -4.86 -1.64", "W -1.71 -0.94 0.02", "Se -0.15 -2.03 1.75", "Se 0.04 -1.92 -1.55", "W 3.35 -3.92 0.02", "W 1.68 -0.97 0.14", "Se 3.52 -2.03 1.75", "Se 3.33 -1.92 -1.55", "Se -3.40 -1.94 1.64", "Se -3.35 -1.94 -1.65", "W -3.37 1.95 0.00", "Se -1.71 0.99 1.67", "Se -1.68 0.97 -1.64"], "deepest_minimum": ["Ru 0.66 -0.38 1.43", "W 3.43 2.04 0.05", "W 0.05 2.13 0.25", "Se 1.83 1.58 2.01", "Se 1.69 1.05 -1.50", "Se -0.03 4.11 1.76", "Se 0.00 3.88 -1.59", "W -3.42 -3.90 0.01", "Se -1.78 -4.99 1.64", "Se -1.72 -4.87 -1.64", "W -0.05 -3.99 0.05", "Se 1.72 -4.89 1.61", "Se 1.65 -4.86 -1.67", "W -1.82 -1.11 0.25", "Se -0.46 -2.37 2.01", "Se -0.06 -1.98 -1.50", "W 3.39 -3.90 -0.07", "W 1.92 -1.11 -0.20", "Se 3.43 -1.98 1.59", "Se 3.56 -2.06 -1.88", "Se -3.57 -2.03 1.76", "Se -3.36 -1.94 -1.59", "W -3.37 1.94 0.10", "Se -1.72 0.99 1.81", "Se -1.59 0.92 -1.38"], "top_of_the_path": ["Ru 0.00 -0.02 0.00", "W 3.42 1.97 0.02", "W 0.00 2.41 0.00", "Se 1.74 0.98 1.61", "Se 1.71 0.99 -1.58", "Se 0.00 4.12 1.75", "Se 0.00 4.12 -1.75", "W -3.46 -3.91 -0.02", "Se -1.72 -4.85 1.63", "Se -1.71 -4.86 -1.65", "W 0.00 -3.95 0.00", "Se 1.71 -4.86 1.65", "Se 1.72 -4.85 -1.63", "W -2.11 -1.20 -0.07", "Se 0.03 -1.98 1.61", "Se -0.03 -1.98 -1.61", "W 3.46 -3.91 0.02", "W 2.11 -1.20 0.07", "Se 3.60 -2.07 1.80", "Se 3.56 -2.05 -1.72", "Se -3.56 -2.05 1.72", "Se -3.60 -2.08 -1.80", "W -3.42 1.97 -0.02", "Se -1.71 0.99 1.58", "Se -1.74 0.98 -1.61"]}, "run_times": ["relaxation with r²SCAN+rVV10 in our DFT code (3 atoms): 8 s on 8 vCPUs (AMD EPYC).", "starting structures, relaxed by the learned potential PET-MAD-S 1.6 (81 atoms): 60 s on 4 vCPUs (AMD EPYC).", "r²SCAN+rVV10 relaxations in our DFT code, with searches for lower electronic states, 9 runs (81 to 82 atoms): 211 to 951 s each on 16 vCPUs (AMD EPYC).", "a search for resting places and paths, by the learned potential PET-MAD-S 1.6 (82 atoms): 1,496 s on 8 vCPUs (AMD EPYC).", "r²SCAN+rVV10 climbing elastic band in our DFT code, with a search for lower electronic states at its top, 3 runs (82 atoms): 1,904 to 2,912 s each on 16 vCPUs (AMD EPYC).", "single points in our DFT code, with searches for lower electronic states, by r²SCAN+rVV10, rev-vdW-DF2, RPBE, 5 runs (1 to 82 atoms): 30 to 1,373 s each on 16 vCPUs (AMD EPYC).", "HSE06+rVV10 single point in our DFT code, started from r²SCAN+rVV10's, with searches for lower electronic states, 5 runs (1 to 82 atoms): 26 to 67 s each on one H200.", "single points in our DFT code, with searches for lower electronic states, by r²SCAN+rVV10 (81 atoms): 676 s on 16 vCPUs (AMD EPYC).", "r²SCAN+rVV10 relaxation of the solid metal in our DFT code (2 atoms): 10 s on 8 vCPUs (AMD EPYC)."]}